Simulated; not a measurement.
{"material": "NiB on SiGe(110)", "family": "metallic compounds on silicon and germanium", "design": {"semiconductor": "SiGe", "face": "(110)", "contact": "NiB"}, "name": "NiB on SiGe(110)", "semiconductor": "SiGe", "semiconductor_face": "(110)", "contact": "NiB", "contact_structure": "relaxed from COD 9008947", "contact_space_group": "Cmcm", "spin": "none, so any magnetic order is left out", "terminating_element": null, "segregated_element": null, "method": "Periodic cells of alternating semiconductor and contact, each with two interfaces and its own orientation of the contact, which takes the strain. The learned potential PET-MAD chose each cell's endings and arrangement. Our DFT code then relaxed all but the semiconductor's middle in r²SCAN (PAW, 480 eV). A barrier joins r²SCAN's Fermi level to the bulk's HSE06 band edges through the electrostatic potential in that middle, with spin–orbit coupling in the valence edge. It and the interface energy are means of the cell's two interfaces. The interface energy is against the bulk semiconductor and the strained contact, whose strain energy is the learned potential's, at the chemical potentials given, which are in the middle of any range that is left free, and against the pure element for any added atoms. That with no reservoir has each cell at the potentials that favour it least, of those that the two crystals allow. A relaxation has settled once its forces are under 0.12 eV/Å and the next step promises under 0.03 eV, or once they are under 0.35 eV/Å and two steps have gained under 0.03 eV.", "check_against_measurements": {"summary": "This method failed its comparison with measurements on such contacts. Against published barriers of 12 compound contacts on Si and Ge, half of them sputtered nitrides and most with one reading, it was 0.30 eV off (root mean square). The difference between two contacts was 0.36 eV off, which is worse than the 0.26 eV of predicting none, and had the right sign in only 7 of 18 pairs that differ by 0.2 eV or more. Three of the nitrides, including the worst miss, had an amorphous layer at the interface, which the calculation lacks, but it fails without them too. SiGe and interface energies are unchecked. So these values are this method's, and aren't known to be a real contact's.", "properties": {}}, "notes": ["every interface is clean and at 0 K; the search lets the outer 3 to 4 Å of each crystal mix, which for a reactive metal can take up most or all of the contact, as that may be only 11 Å thick", "the search is short and can miss the lowest arrangement, and the barriers have no image lowering or band bending", "the k-mesh is shifted to leave out the zone's centre, so states at a band's very edge aren't sampled; a negative barrier means that the Fermi level lies in the band, and its size is rough", "VASP supplied the band edges' small steps from the k-mesh to the true extrema, and the spin–orbit shift", "SiGe is an ordered crystal, which stands for the alloy with equal parts"], "electron_barrier_eV": 0.77, "hole_barrier_eV": 0.27, "hse06_band_gap_eV": 1.03, "interface_energy_J_per_m2": 0.62, "interface_energy_with_no_reservoir_J_per_m2": 1.02, "values_are": "means over the cells", "cells_without_a_result": 0, "barrier_standard_error_eV": 0.1, "barrier_standard_error_is": "from the 0.14 eV by which such a contact's cells usually scatter", "chemical_potentials_against_the_elements_eV": {"Si": 0.01, "Ge": 0.01, "Ni": -0.25, "B": -0.25}, "cells": [{"contact_face": "(010)", "contact_strains_percent": [-0.8, -5.0], "area_angstrom2": 65.2, "formula": "B48Ge39Ni64Si42", "electron_barrier_eV": 0.74, "hole_barrier_eV": 0.3, "interface_energy_J_per_m2": 0.33, "k_mesh": [6, 2, 1], "largest_force_eV_per_angstrom": 0.065, "relaxation_settled": true, "thickest_mixed_layer_angstrom": 0.0, "contact_atoms": 112, "contact_atoms_over_3.6_angstrom_from_the_semiconductors": 73, "structure_from_the_learned_potential": {"lattice_angstrom": [[0.0, 5.545, 0.0], [-11.762, 0.0, 0.0], [-0.472, -0.012, 39.375]], "species": ["B", "B", "B", "B", "B", "B", "B", "B", "B", "B", "B", "B", "B", "B", "B", "B", "Ni", "Ni", "Ni", "Ni", "Ni", "Ni", "Ni", "Ni", "Ni", "Ni", "Ni", "Ni", "Ni", "Ni", "Ni", "Ni", "Si", "Si", "Ge", "Si", "Si", "Si", "Ge", "Ge", "Ge", "Si", "Si", "Ge", "Ge", "Si", "Si", "Ge", "Si", "Si", "Ge", "Ge", "Si", "Si", "Si", "Ge", "Ge", "Ge", "Si", "Si", "Si", "Ge", "Ge", "Ge", "Si", "Si", "Si", "Ge", "Ge", "Ge", "Si", "Si", "Si", "Ge", "Ge", "Ge", "Si", "Si", "Si", "Ge", "Ge", "Ge", "Si", "Si", "Si", "Ge", "Ge", "Ge", "Si", "Si", "Si", "Ge", "Ge", "Ge", "Ge", "Ge", "Si", "Si", "Ge", "Si", "Si", "Si", "Ge", "Ge", "Si", "Ge", "Ge", "Ge", "Ge", "Si", "Si", "Si", "Si", "Ni", "Ni", "Ni", "Ni", "Ni", "Ni", "Ni", "Ni", "Ni", "Ni", "Ni", "Ni", "Ni", "Ni", "Ni", "Ni", "B", "B", "B", "B", "B", "B", "B", "B", "B", "B", "B", "B", "B", "B", "B", "B", "Ni", "Ni", "Ni", "Ni", "Ni", "Ni", "Ni", "Ni", "Ni", "Ni", "Ni", "Ni", "Ni", "Ni", "Ni", "Ni", "B", "B", "B", "B", "B", "B", "B", "B", "B", "B", "B", "B", "B", "B", "B", "B", "Ni", "Ni", "Ni", "Ni", "Ni", "Ni", "Ni", "Ni", "Ni", "Ni", "Ni", "Ni", "Ni", "Ni", "Ni", "Ni"], "cartesian_positions_angstrom": [[-6.887, 3.35, -16.47], [-6.888, 0.578, -16.465], [-0.998, 3.346, -16.457], [-0.996, 0.579, -16.452], [-3.941, 0.573, -16.46], [-3.941, 3.359, -16.457], [-9.824, 3.344, -16.422], [-9.824, 0.578, -16.418], [-5.414, 0.558, -15.436], [-5.408, 3.373, -15.434], [-2.472, 0.558, -15.426], [-2.478, 3.37, -15.423], [-8.351, 0.592, -15.408], [-8.351, 3.331, -15.409], [-11.289, 3.332, -15.4], [-11.29, 0.588, -15.397], [-6.823, 1.975, -14.92], [-0.961, 4.725, -14.909], [-6.923, 4.728, -14.91], [-1.056, 1.971, -14.895], [-3.945, 4.744, -14.889], [-3.95, 1.966, -14.855], [-9.814, 1.965, -14.821], [-9.813, 4.725, -14.81], [-5.505, 0.506, -13.326], [-2.403, 0.504, -13.322], [-8.236, 0.662, -13.307], [-11.376, 0.646, -13.304], [-5.46, 3.444, -13.295], [-2.455, 3.43, -13.294], [-11.379, 3.248, -13.282], [-8.22, 3.249, -13.275], [-3.955, 1.93, -12.466], [-9.806, 1.955, -12.19], [-9.786, 4.688, -12.174], [-1.147, 1.973, -12.106], [-6.712, 1.988, -12.074], [-6.985, 4.741, -12.062], [-3.965, 4.736, -11.964], [-0.896, 4.701, -11.935], [-9.777, 1.242, -9.857], [-7.753, 5.406, -9.84], [-3.92, 0.196, -9.795], [-1.857, 1.485, -9.763], [-5.985, 1.471, -9.76], [-0.058, 5.463, -9.741], [-9.79, 2.694, -7.904], [-3.921, 4.236, -7.883], [-5.873, 2.83, -7.827], [-1.972, 2.836, -7.824], [-7.858, 4.115, -7.838], [-11.731, 4.102, -7.804], [0.009, 0.001, -5.881], [-7.844, -0.004, -5.893], [-3.922, 0.008, -5.879], [-1.962, 1.389, -5.89], [-9.795, 1.383, -5.887], [-5.876, 1.391, -5.889], [-9.802, 2.772, -3.921], [-5.881, 2.772, -3.921], [-1.96, 2.772, -3.921], [0.0, 4.158, -3.921], [-7.841, 4.158, -3.921], [-3.921, 4.158, -3.921], [-7.841, 0.0, -1.96], [-3.921, 0.0, -1.96], [0.0, 0.0, -1.96], [-9.802, 1.386, -1.96], [-5.881, 1.386, -1.96], [-1.96, 1.386, -1.96], [-5.881, 2.772, 0.0], [-1.96, 2.772, 0.0], [-9.802, 2.772, 0.0], [-7.841, 4.158, 0.0], [-3.921, 4.158, 0.0], [0.0, 4.158, 0.0], [-3.921, 0.0, 1.96], [0.0, 0.0, 1.96], [-7.841, 0.0, 1.96], [-5.881, 1.386, 1.96], [-1.96, 1.386, 1.96], [-9.802, 1.386, 1.96], [-1.96, 2.772, 3.921], [-9.802, 2.772, 3.921], [-5.881, 2.772, 3.921], [-3.921, 4.158, 3.921], [0.0, 4.158, 3.921], [-7.841, 4.158, 3.921], [-0.004, 0.007, 5.883], [-7.842, -0.002, 5.882], [-3.926, -0.002, 5.882], [-1.954, 1.393, 5.894], [-9.812, 1.391, 5.893], [-5.882, 1.379, 5.886], [-7.831, 4.089, 7.801], [-3.94, 4.09, 7.8], [-9.832, 2.826, 7.834], [-1.94, 2.828, 7.835], [-11.764, 4.25, 7.899], [-5.886, 2.681, 7.909], [-3.828, 5.448, 9.735], [-7.946, 5.447, 9.738], [-9.726, 1.49, 9.791], [-2.044, 1.488, 9.79], [-11.766, 0.18, 9.842], [-5.885, 1.194, 9.85], [-3.029, 4.684, 11.93], [-8.744, 4.682, 11.932], [-11.768, 4.745, 12.03], [-2.706, 1.98, 12.145], [-9.065, 1.982, 12.148], [-5.887, 1.906, 12.15], [-5.885, 4.77, 12.475], [-4.371, 3.245, 13.254], [-7.401, 3.246, 13.254], [-10.305, 3.429, 13.31], [-1.471, 3.431, 13.31], [-4.292, 0.651, 13.304], [-7.482, 0.648, 13.306], [-1.529, 0.493, 13.342], [-10.245, 0.494, 13.343], [-5.887, 4.727, 14.832], [-5.89, 1.946, 14.835], [-0.009, 1.951, 14.867], [-8.883, 1.981, 14.882], [-2.891, 1.98, 14.882], [-11.768, 4.744, 14.896], [-2.988, 4.712, 14.916], [-8.791, 4.711, 14.919], [-1.466, 3.354, 15.405], [-10.311, 3.352, 15.406], [-1.477, 0.566, 15.412], [-10.3, 0.567, 15.412], [-4.421, 3.319, 15.405], [-7.356, 3.32, 15.406], [-4.411, 0.588, 15.407], [-7.366, 0.586, 15.408], [-5.888, 3.326, 16.429], [-5.888, 0.578, 16.43], [-0.007, 3.339, 16.449], [-2.948, 0.571, 16.448], [-8.827, 0.571, 16.449], [-0.006, 0.579, 16.454], [-2.948, 3.342, 16.457], [-8.828, 3.342, 16.459], [-4.414, 1.954, 17.039], [-1.474, 1.958, 17.048], [-10.297, 1.958, 17.049], [-7.358, 1.954, 17.04], [-4.432, 4.728, 17.038], [-1.471, 4.73, 17.046], [-10.3, 4.73, 17.047], [-7.34, 4.727, 17.038], [-2.947, 3.343, 18.582], [-0.005, 3.341, 18.588], [-8.826, 3.344, 18.584], [-5.887, 3.336, 18.58], [-2.947, 0.567, 18.582], [-0.005, 0.571, 18.588], [-8.826, 0.566, 18.585], [-5.887, 0.572, 18.58], [-4.415, 1.954, 19.176], [-1.475, 1.954, 19.181], [-10.297, 1.954, 19.183], [-7.359, 1.953, 19.178], [-4.418, 4.726, 19.172], [-1.474, 4.726, 19.182], [-10.298, 4.726, 19.184], [-7.357, 4.726, 19.175], [-2.944, 1.953, 20.191], [-0.004, 1.953, 20.197], [-8.828, 1.953, 20.192], [-5.886, 1.953, 20.188], [-2.943, 4.726, 20.188], [-0.003, 4.725, 20.198], [-8.828, 4.726, 20.195], [-5.887, 4.725, 20.183], [-4.412, 0.566, 20.778], [-1.468, 0.569, 20.789], [-10.296, 0.568, 20.792], [-7.359, 0.568, 20.783], [-4.412, 3.342, 20.778], [-1.468, 3.338, 20.79], [-10.296, 3.338, 20.792], [-7.359, 3.339, 20.784], [-2.952, 1.953, 22.327], [0.003, 1.95, 22.341], [-8.834, 1.951, 22.333], [-5.873, 1.954, 22.318], [-2.939, 4.725, 22.317], [0.012, 4.724, 22.339], [-8.841, 4.725, 22.334], [-5.887, 4.726, 22.311]]}, "structure_relaxed_in_r2scan": {"lattice_angstrom": [[0.0, 5.545, 0.0], [-11.762, 0.0, 0.0], [-0.474, -0.026, 39.423]], "species": ["B", "B", "B", "B", "B", "B", "B", "B", "B", "B", "B", "B", "B", "B", "B", "B", "Ni", "Ni", "Ni", "Ni", "Ni", "Ni", "Ni", "Ni", "Ni", "Ni", "Ni", "Ni", "Ni", "Ni", "Ni", "Ni", "Si", "Si", "Ge", "Si", "Si", "Si", "Ge", "Ge", "Ge", "Si", "Si", "Ge", "Ge", "Si", "Si", "Ge", "Si", "Si", "Ge", "Ge", "Si", "Si", "Si", "Ge", "Ge", "Ge", "Si", "Si", "Si", "Ge", "Ge", "Ge", "Si", "Si", "Si", "Ge", "Ge", "Ge", "Si", "Si", "Si", "Ge", "Ge", "Ge", "Si", "Si", "Si", "Ge", "Ge", "Ge", "Si", "Si", "Si", "Ge", "Ge", "Ge", "Si", "Si", "Si", "Ge", "Ge", "Ge", "Ge", "Ge", "Si", "Si", "Ge", "Si", "Si", "Si", "Ge", "Ge", "Si", "Ge", "Ge", "Ge", "Ge", "Si", "Si", "Si", "Si", "Ni", "Ni", "Ni", "Ni", "Ni", "Ni", "Ni", "Ni", "Ni", "Ni", "Ni", "Ni", "Ni", "Ni", "Ni", "Ni", "B", "B", "B", "B", "B", "B", "B", "B", "B", "B", "B", "B", "B", "B", "B", "B", "Ni", "Ni", "Ni", "Ni", "Ni", "Ni", "Ni", "Ni", "Ni", "Ni", "Ni", "Ni", "Ni", "Ni", "Ni", "Ni", "B", "B", "B", "B", "B", "B", "B", "B", "B", "B", "B", "B", "B", "B", "B", "B", "Ni", "Ni", "Ni", "Ni", "Ni", "Ni", "Ni", "Ni", "Ni", "Ni", "Ni", "Ni", "Ni", "Ni", "Ni", "Ni"], "cartesian_positions_angstrom": [[-6.886, 3.368, -16.474], [-6.886, 0.593, -16.466], [-0.994, 3.363, -16.468], [-0.995, 0.596, -16.46], [-3.942, 0.58, -16.474], [-3.942, 3.387, -16.47], [-9.823, 3.344, -16.442], [-9.822, 0.612, -16.441], [-5.423, 0.561, -15.442], [-5.413, 3.408, -15.437], [-2.462, 0.566, -15.436], [-2.472, 3.4, -15.432], [-8.343, 0.622, -15.415], [-8.349, 3.332, -15.417], [-11.291, 3.334, -15.412], [-11.298, 0.617, -15.409], [-6.815, 1.998, -14.915], [-0.962, 4.735, -14.911], [-6.93, 4.738, -14.904], [-1.061, 1.995, -14.901], [-3.942, 4.767, -14.882], [-3.951, 1.981, -14.893], [-9.817, 1.974, -14.812], [-9.814, 4.746, -14.86], [-5.522, 0.506, -13.314], [-2.381, 0.511, -13.316], [-8.185, 0.702, -13.298], [-11.434, 0.687, -13.299], [-5.467, 3.496, -13.269], [-2.443, 3.476, -13.276], [-11.399, 3.227, -13.262], [-8.21, 3.23, -13.251], [-3.953, 1.962, -12.59], [-9.812, 1.945, -12.196], [-9.798, 4.739, -12.428], [-1.197, 2.004, -12.069], [-6.665, 2.016, -12.046], [-7.027, 4.738, -12.028], [-3.954, 4.791, -11.994], [-0.86, 4.707, -11.903], [-9.783, 1.204, -9.875], [-7.718, 5.387, -9.798], [-3.923, 0.174, -9.778], [-1.857, 1.493, -9.745], [-5.993, 1.477, -9.743], [-0.096, 5.45, -9.693], [-9.789, 2.659, -7.89], [-3.926, 4.233, -7.858], [-5.875, 2.823, -7.801], [-1.974, 2.832, -7.799], [-7.868, 4.095, -7.815], [-11.724, 4.077, -7.782], [0.012, -0.006, -5.876], [-7.849, -0.011, -5.886], [-3.923, 0.01, -5.868], [-1.966, 1.383, -5.882], [-9.797, 1.371, -5.875], [-5.878, 1.384, -5.88], [-9.802, 2.772, -3.921], [-5.881, 2.772, -3.921], [-1.96, 2.772, -3.921], [0.0, 4.158, -3.921], [-7.841, 4.158, -3.921], [-3.921, 4.158, -3.921], [-7.841, 0.0, -1.96], [-3.921, 0.0, -1.96], [0.0, 0.0, -1.96], [-9.802, 1.386, -1.96], [-5.881, 1.386, -1.96], [-1.96, 1.386, -1.96], [-5.881, 2.772, 0.0], [-1.96, 2.772, 0.0], [-9.802, 2.772, 0.0], [-7.841, 4.158, 0.0], [-3.921, 4.158, 0.0], [0.0, 4.158, 0.0], [-3.921, 0.0, 1.96], [0.0, 0.0, 1.96], [-7.841, 0.0, 1.96], [-5.881, 1.386, 1.96], [-1.96, 1.386, 1.96], [-9.802, 1.386, 1.96], [-1.96, 2.772, 3.921], [-9.802, 2.772, 3.921], [-5.881, 2.772, 3.921], [-3.921, 4.158, 3.921], [0.0, 4.158, 3.921], [-7.841, 4.158, 3.921], [-0.002, 0.009, 5.87], [-7.837, -0.004, 5.879], [-3.928, -0.004, 5.879], [-1.952, 1.389, 5.887], [-9.813, 1.389, 5.887], [-5.882, 1.374, 5.878], [-7.826, 4.086, 7.792], [-3.941, 4.086, 7.793], [-9.826, 2.827, 7.814], [-1.941, 2.827, 7.815], [-11.764, 4.251, 7.875], [-5.883, 2.669, 7.889], [-3.801, 5.449, 9.714], [-7.968, 5.448, 9.714], [-9.719, 1.514, 9.785], [-2.05, 1.514, 9.786], [-11.765, 0.178, 9.809], [-5.884, 1.186, 9.849], [-3.044, 4.669, 11.912], [-8.726, 4.67, 11.911], [-11.765, 4.76, 11.992], [-2.702, 2.007, 12.114], [-9.07, 2.006, 12.113], [-5.886, 1.876, 12.162], [-5.887, 4.79, 12.567], [-4.376, 3.229, 13.233], [-7.398, 3.229, 13.234], [-10.333, 3.435, 13.29], [-1.436, 3.436, 13.289], [-4.249, 0.658, 13.281], [-7.524, 0.659, 13.281], [-1.515, 0.502, 13.321], [-10.256, 0.503, 13.322], [-5.887, 4.733, 14.846], [-5.887, 1.929, 14.813], [-0.006, 1.946, 14.884], [-8.876, 1.985, 14.878], [-2.894, 1.986, 14.873], [-11.766, 4.751, 14.908], [-2.979, 4.702, 14.896], [-8.794, 4.702, 14.897], [-1.464, 3.36, 15.404], [-10.308, 3.36, 15.405], [-1.484, 0.561, 15.408], [-10.289, 0.562, 15.409], [-4.422, 3.309, 15.4], [-7.35, 3.31, 15.401], [-4.402, 0.592, 15.402], [-7.37, 0.591, 15.402], [-5.886, 3.318, 16.426], [-5.886, 0.582, 16.431], [-0.005, 3.335, 16.452], [-2.949, 0.57, 16.434], [-8.824, 0.567, 16.436], [-0.005, 0.584, 16.458], [-2.949, 3.342, 16.452], [-8.824, 3.344, 16.453], [-4.411, 1.952, 17.062], [-1.481, 1.958, 17.061], [-10.289, 1.958, 17.061], [-7.364, 1.952, 17.059], [-4.43, 4.726, 17.053], [-1.472, 4.73, 17.062], [-10.303, 4.729, 17.065], [-7.341, 4.725, 17.053], [-2.945, 3.342, 18.596], [-0.006, 3.34, 18.596], [-8.826, 3.346, 18.597], [-5.889, 3.334, 18.592], [-2.943, 0.567, 18.593], [-0.005, 0.571, 18.595], [-8.829, 0.563, 18.594], [-5.889, 0.572, 18.587], [-4.415, 1.952, 19.193], [-1.474, 1.954, 19.196], [-10.297, 1.955, 19.197], [-7.358, 1.951, 19.195], [-4.417, 4.728, 19.185], [-1.471, 4.729, 19.198], [-10.3, 4.727, 19.202], [-7.358, 4.729, 19.19], [-2.945, 1.952, 20.21], [-0.003, 1.954, 20.212], [-8.829, 1.952, 20.206], [-5.886, 1.953, 20.209], [-2.945, 4.729, 20.202], [-0.004, 4.727, 20.221], [-8.829, 4.729, 20.215], [-5.886, 4.728, 20.195], [-4.415, 0.569, 20.808], [-1.473, 0.57, 20.813], [-10.296, 0.568, 20.818], [-7.358, 0.568, 20.807], [-4.414, 3.341, 20.803], [-1.475, 3.339, 20.81], [-10.294, 3.34, 20.816], [-7.36, 3.34, 20.803], [-2.957, 1.956, 22.351], [-0.001, 1.952, 22.346], [-8.827, 1.952, 22.342], [-5.877, 1.957, 22.344], [-2.941, 4.727, 22.333], [0.008, 4.726, 22.358], [-8.84, 4.727, 22.358], [-5.891, 4.727, 22.327]]}}, {"contact_face": "(001)", "contact_strains_percent": [3.2, -1.2], "area_angstrom2": 87.0, "formula": "B69Ge51Ni81Si53", "electron_barrier_eV": 0.8, "hole_barrier_eV": 0.23, "interface_energy_J_per_m2": 0.92, "rough_electron_barriers_at_the_semiconductors_upper_and_lower_faces_from_the_field_in_its_middle_eV": [0.85, 0.75], "k_mesh": [4, 2, 1], "largest_force_eV_per_angstrom": 0.062, "relaxation_settled": true, "thickest_mixed_layer_angstrom": 0.0, "contact_atoms": 150, "contact_atoms_over_3.6_angstrom_from_the_semiconductors": 94, "structure_from_the_learned_potential": {"lattice_angstrom": [[7.841, 0.0, 0.0], [0.0, 11.089, 0.0], [-2.475, -4.154, 39.503]], "species": ["B", "B", "Ni", "Ni", "B", "B", "Ni", "B", "Ni", "B", "Ni", "Ni", "Ni", "Ni", "B", "B", "Ni", "Ni", "Ni", "Ni", "Ni", "Ni", "Ni", "Ni", "B", "B", "B", "B", "B", "B", "B", "B", "Ni", "Ni", "Ni", "Ni", "Ni", "Ni", "Ni", "B", "B", "B", "Ni", "Ni", "Si", "Si", "Ge", "Si", "Ge", "Ge", "Si", "Ge", "Ge", "Si", "Ge", "Ge", "Si", "Si", "Ge", "Si", "Si", "Si", "Si", "Si", "Ge", "Ge", "Ge", "Ge", "Si", "Si", "Si", "Si", "Ge", "Ge", "Ge", "Ge", "Si", "Si", "Si", "Si", "Ge", "Ge", "Ge", "Ge", "Si", "Si", "Si", "Si", "Ge", "Ge", "Ge", "Ge", "Si", "Si", "Si", "Si", "Ge", "Ge", "Ge", "Ge", "Si", "Si", "Si", "Si", "Ge", "Ge", "Ge", "Ge", "Si", "Si", "Si", "Si", "Ge", "Ge", "Ge", "Ge", "Si", "Si", "Si", "Si", "Ge", "Ge", "Ge", "Ge", "Ge", "Ge", "Si", "Ge", "Si", "Ge", "Si", "Si", "Si", "Si", "Ge", "Ge", "Si", "Si", "Ge", "Ge", "Ge", "Si", "Ge", "Si", "Ge", "Si", "Si", "Si", "B", "Ni", "Ni", "Ni", "B", "Ni", "Ni", "Ni", "Ni", "Ni", "B", "B", "B", "B", "B", "B", "Ni", "Ni", "Ni", "B", "Ni", "B", "Ni", "Ni", "Ni", "Ni", "Ni", "B", "Ni", "B", "B", "Ni", "B", "Ni", "Ni", "B", "Ni", "Ni", "B", "Ni", "B", "B", "B", "B", "B", "B", "B", "B", "B", "B", "Ni", "Ni", "Ni", "Ni", "Ni", "Ni", "Ni", "Ni", "B", "B", "B", "B", "B", "B", "B", "B", "Ni", "Ni", "Ni", "Ni", "Ni", "Ni", "Ni", "Ni", "B", "B", "B", "B", "B", "B", "B", "B", "Ni", "Ni", "Ni", "Ni", "Ni", "Ni", "Ni", "Ni", "B", "B", "B", "B", "B", "B", "B", "B", "Ni", "Ni", "Ni", "Ni", "Ni", "Ni", "Ni", "Ni"], "cartesian_positions_angstrom": [[5.787, 6.434, -16.194], [0.92, 9.217, -16.173], [6.778, 8.433, -16.202], [3.806, 5.609, -16.176], [2.771, 3.645, -16.142], [7.682, 0.892, -16.133], [2.876, 8.418, -16.166], [3.77, 0.896, -16.132], [1.846, 0.107, -16.153], [4.81, 9.222, -16.144], [5.759, 0.11, -16.147], [4.741, 2.898, -16.134], [7.736, 5.655, -16.138], [0.804, 2.874, -16.121], [6.726, 3.714, -16.068], [1.9, 6.428, -16.072], [4.85, 7.612, -14.827], [1.816, 4.784, -14.813], [7.745, 10.35, -14.801], [6.662, 2.104, -14.776], [0.962, 7.689, -14.787], [5.694, 4.925, -14.772], [3.844, 10.382, -14.756], [2.735, 2.091, -14.742], [6.784, 6.9, -14.733], [0.783, 1.234, -14.69], [4.684, 1.256, -14.659], [1.925, 9.606, -14.673], [3.722, 4.008, -14.651], [5.798, 9.583, -14.66], [2.915, 6.7, -14.544], [7.637, 4.071, -14.452], [5.748, 0.13, -13.406], [7.818, 5.967, -13.345], [1.822, 0.172, -13.33], [4.549, 2.733, -13.29], [6.948, 8.458, -13.271], [0.623, 2.536, -13.224], [2.964, 8.401, -13.228], [5.88, 6.579, -13.193], [1.087, 9.33, -13.168], [4.177, 6.68, -13.102], [2.413, 5.948, -12.727], [6.555, 4.046, -12.669], [2.571, 2.125, -12.177], [6.41, 1.913, -12.115], [3.972, 10.354, -12.114], [1.063, 7.627, -12.068], [7.668, 10.626, -12.062], [4.288, 4.65, -12.028], [5.155, 8.108, -11.898], [0.915, 4.37, -11.77], [2.14, 1.424, -9.827], [3.807, 5.573, -9.818], [5.755, 6.941, -9.812], [1.761, 6.925, -9.808], [7.719, 5.437, -9.822], [4.048, 11.105, -9.794], [6.014, 1.405, -9.758], [0.137, 11.151, -9.734], [1.967, 2.79, -7.865], [5.9, 8.306, -7.855], [1.965, 8.318, -7.866], [5.863, 2.8, -7.841], [3.9, 4.18, -7.854], [3.946, 9.678, -7.869], [0.028, 9.69, -7.836], [7.822, 4.146, -7.82], [-0.007, 0.008, -5.884], [0.012, 5.549, -5.876], [3.912, -0.013, -5.898], [3.931, 5.552, -5.882], [5.897, 6.933, -5.881], [5.864, 1.386, -5.891], [1.975, 6.937, -5.891], [1.96, 1.391, -5.899], [1.96, 2.772, -3.921], [1.96, 8.317, -3.921], [5.881, 2.772, -3.921], [5.881, 8.317, -3.921], [0.0, 9.703, -3.921], [0.0, 4.158, -3.921], [3.921, 9.703, -3.921], [3.921, 4.158, -3.921], [3.921, 5.545, -1.96], [3.921, 0.0, -1.96], [0.0, 5.545, -1.96], [0.0, 0.0, -1.96], [1.96, 1.386, -1.96], [1.96, 6.931, -1.96], [5.881, 1.386, -1.96], [5.881, 6.931, -1.96], [5.881, 8.317, 0.0], [5.881, 2.772, 0.0], [1.96, 8.317, 0.0], [1.96, 2.772, 0.0], [3.921, 4.158, 0.0], [3.921, 9.703, 0.0], [0.0, 4.158, 0.0], [0.0, 9.703, 0.0], [0.0, 0.0, 1.96], [0.0, 5.545, 1.96], [3.921, 0.0, 1.96], [3.921, 5.545, 1.96], [5.881, 6.931, 1.96], [5.881, 1.386, 1.96], [1.96, 6.931, 1.96], [1.96, 1.386, 1.96], [1.96, 2.772, 3.921], [1.96, 8.317, 3.921], [5.881, 2.772, 3.921], [5.881, 8.317, 3.921], [0.0, 9.703, 3.921], [0.0, 4.158, 3.921], [3.921, 9.703, 3.921], [3.921, 4.158, 3.921], [3.887, 5.553, 5.889], [3.935, -0.004, 5.877], [-0.008, 5.555, 5.871], [0.006, -0.001, 5.871], [1.975, 1.404, 5.91], [1.943, 6.937, 5.9], [5.888, 1.414, 5.905], [5.861, 6.91, 5.895], [7.821, 9.58, 7.741], [3.929, 9.584, 7.754], [5.848, 2.924, 7.809], [0.019, 4.24, 7.867], [1.951, 2.834, 7.875], [3.897, 4.269, 7.92], [1.978, 8.239, 7.936], [5.889, 8.199, 7.931], [7.619, 11.163, 9.455], [3.792, 11.05, 9.578], [5.661, 1.454, 9.628], [1.801, 1.287, 9.695], [0.171, 5.559, 9.891], [4.069, 5.542, 10.01], [2.122, 6.983, 10.062], [6.034, 6.949, 10.079], [6.958, 10.365, 11.554], [4.421, 10.377, 11.7], [0.427, 4.177, 11.844], [1.458, 1.756, 12.026], [4.208, 4.176, 12.046], [5.339, 1.649, 12.104], [6.178, 8.075, 12.378], [2.264, 7.993, 12.394], [1.279, 11.054, 13.074], [0.33, 9.083, 13.135], [7.33, 0.986, 13.164], [6.286, 3.508, 13.172], [7.188, 5.396, 13.194], [3.295, 0.752, 13.177], [5.298, 6.119, 13.234], [2.323, 3.497, 13.227], [4.177, 8.859, 13.259], [1.233, 6.096, 13.31], [1.316, 7.814, 14.421], [5.225, 7.738, 14.49], [4.267, 10.571, 14.434], [3.316, 2.313, 14.515], [2.321, 5.038, 14.529], [0.299, 10.655, 14.508], [7.189, 7.068, 14.545], [3.236, 6.948, 14.564], [2.26, 9.85, 14.518], [7.207, 2.35, 14.59], [5.252, 1.491, 14.575], [6.204, 5.018, 14.618], [4.24, 4.245, 14.638], [6.192, 9.781, 14.611], [1.341, 1.538, 14.666], [0.324, 4.236, 14.738], [4.205, 8.988, 15.936], [2.26, 8.202, 15.926], [0.319, 9.0, 15.968], [5.221, 10.972, 15.94], [6.183, 8.194, 15.967], [3.281, 0.67, 15.98], [4.259, 2.651, 15.999], [7.178, 0.681, 16.005], [5.217, 6.226, 16.035], [3.26, 5.439, 16.008], [1.29, 6.242, 16.028], [2.294, 3.452, 16.043], [1.297, 10.974, 16.0], [6.187, 3.441, 16.081], [0.33, 2.66, 16.059], [7.179, 5.458, 16.06], [5.234, 7.856, 17.453], [6.217, 5.074, 17.513], [1.323, 7.855, 17.443], [4.266, 10.6, 17.437], [7.211, 2.275, 17.505], [2.305, 5.074, 17.48], [0.343, 10.6, 17.465], [3.298, 2.278, 17.473], [3.28, 7.06, 17.456], [4.265, 4.273, 17.498], [7.203, 7.065, 17.479], [2.305, 9.806, 17.44], [5.25, 1.473, 17.473], [0.353, 4.279, 17.513], [6.216, 9.805, 17.442], [1.341, 1.479, 17.485], [6.18, 8.21, 18.939], [7.18, 5.438, 18.962], [2.264, 8.205, 18.929], [5.21, 10.952, 18.932], [0.325, 2.641, 18.963], [3.256, 5.437, 18.946], [1.296, 10.956, 18.94], [4.244, 2.641, 18.944], [0.305, 9.004, 18.935], [1.295, 6.239, 18.941], [4.225, 9.004, 18.927], [7.176, 0.66, 18.946], [2.283, 3.442, 18.949], [5.209, 6.239, 18.952], [3.258, 0.662, 18.937], [6.199, 3.444, 18.956], [5.237, 7.853, 20.417], [6.23, 5.065, 20.419], [1.323, 7.846, 20.41], [4.268, 10.607, 20.421], [7.216, 2.285, 20.428], [2.311, 5.072, 20.41], [0.34, 10.6, 20.415], [3.293, 2.283, 20.408], [3.287, 7.059, 20.413], [4.28, 4.271, 20.419], [7.208, 7.053, 20.415], [2.304, 9.806, 20.417], [5.256, 1.485, 20.414], [0.36, 4.269, 20.42], [6.217, 9.81, 20.426], [1.334, 1.48, 20.426], [6.176, 8.208, 21.896], [7.204, 5.434, 21.87], [2.263, 8.205, 21.894], [5.203, 10.97, 21.915], [0.328, 2.638, 21.903], [3.264, 5.444, 21.874], [1.282, 10.948, 21.885], [4.268, 2.648, 21.861], [0.296, 8.991, 21.893], [1.307, 6.234, 21.876], [4.216, 9.013, 21.908], [7.168, 0.671, 21.888], [2.293, 3.442, 21.867], [5.224, 6.233, 21.876], [3.263, 0.668, 21.885], [6.231, 3.443, 21.89]]}, "structure_relaxed_in_r2scan": {"lattice_angstrom": [[7.841, 0.0, 0.0], [0.0, 11.089, 0.0], [-2.458, -4.146, 39.498]], "species": ["B", "B", "Ni", "Ni", "B", "B", "Ni", "B", "Ni", "B", "Ni", "Ni", "Ni", "Ni", "B", "B", "Ni", "Ni", "Ni", "Ni", "Ni", "Ni", "Ni", "Ni", "B", "B", "B", "B", "B", "B", "B", "B", "Ni", "Ni", "Ni", "Ni", "Ni", "Ni", "Ni", "B", "B", "B", "Ni", "Ni", "Si", "Si", "Ge", "Si", "Ge", "Ge", "Si", "Ge", "Ge", "Si", "Ge", "Ge", "Si", "Si", "Ge", "Si", "Si", "Si", "Si", "Si", "Ge", "Ge", "Ge", "Ge", "Si", "Si", "Si", "Si", "Ge", "Ge", "Ge", "Ge", "Si", "Si", "Si", "Si", "Ge", "Ge", "Ge", "Ge", "Si", "Si", "Si", "Si", "Ge", "Ge", "Ge", "Ge", "Si", "Si", "Si", "Si", "Ge", "Ge", "Ge", "Ge", "Si", "Si", "Si", "Si", "Ge", "Ge", "Ge", "Ge", "Si", "Si", "Si", "Si", "Ge", "Ge", "Ge", "Ge", "Si", "Si", "Si", "Si", "Ge", "Ge", "Ge", "Ge", "Ge", "Ge", "Si", "Ge", "Si", "Ge", "Si", "Si", "Si", "Si", "Ge", "Ge", "Si", "Si", "Ge", "Ge", "Ge", "Si", "Ge", "Si", "Ge", "Si", "Si", "Si", "B", "Ni", "Ni", "Ni", "B", "Ni", "Ni", "Ni", "Ni", "Ni", "B", "B", "B", "B", "B", "B", "Ni", "Ni", "Ni", "B", "Ni", "B", "Ni", "Ni", "Ni", "Ni", "Ni", "B", "Ni", "B", "B", "Ni", "B", "Ni", "Ni", "B", "Ni", "Ni", "B", "Ni", "B", "B", "B", "B", "B", "B", "B", "B", "B", "B", "Ni", "Ni", "Ni", "Ni", "Ni", "Ni", "Ni", "Ni", "B", "B", "B", "B", "B", "B", "B", "B", "Ni", "Ni", "Ni", "Ni", "Ni", "Ni", "Ni", "Ni", "B", "B", "B", "B", "B", "B", "B", "B", "Ni", "Ni", "Ni", "Ni", "Ni", "Ni", "Ni", "Ni", "B", "B", "B", "B", "B", "B", "B", "B", "Ni", "Ni", "Ni", "Ni", "Ni", "Ni", "Ni", "Ni"], "cartesian_positions_angstrom": [[5.781, 6.442, -16.191], [0.916, 9.226, -16.171], [6.773, 8.447, -16.164], [3.791, 5.613, -16.186], [2.767, 3.644, -16.149], [7.676, 0.892, -16.142], [2.882, 8.415, -16.165], [3.759, 0.898, -16.137], [1.843, 0.122, -16.141], [4.81, 9.224, -16.143], [5.757, 0.113, -16.127], [4.733, 2.897, -16.13], [7.736, 5.667, -16.116], [0.808, 2.864, -16.122], [6.734, 3.714, -16.073], [1.895, 6.432, -16.074], [4.827, 7.604, -14.816], [1.808, 4.764, -14.81], [7.746, 10.35, -14.755], [6.657, 2.101, -14.777], [0.961, 7.696, -14.783], [5.67, 4.92, -14.782], [3.828, 10.373, -14.74], [2.72, 2.089, -14.722], [6.785, 6.896, -14.735], [0.764, 1.223, -14.684], [4.656, 1.259, -14.665], [1.914, 9.601, -14.681], [3.708, 3.983, -14.646], [5.788, 9.585, -14.638], [2.897, 6.71, -14.565], [7.63, 4.074, -14.478], [5.727, 0.174, -13.396], [7.835, 5.97, -13.349], [1.812, 0.174, -13.303], [4.559, 2.715, -13.282], [6.971, 8.423, -13.23], [0.612, 2.544, -13.229], [2.996, 8.403, -13.222], [5.875, 6.54, -13.209], [1.099, 9.322, -13.16], [4.167, 6.659, -13.112], [2.411, 5.921, -12.767], [6.542, 4.069, -12.695], [2.56, 2.153, -12.176], [6.422, 1.931, -12.111], [3.938, 10.391, -12.13], [1.124, 7.607, -12.069], [7.634, 10.604, -12.065], [4.27, 4.642, -12.015], [5.154, 8.129, -11.91], [0.887, 4.381, -11.753], [2.15, 1.414, -9.837], [3.818, 5.585, -9.797], [5.771, 6.956, -9.82], [1.783, 6.973, -9.783], [7.761, 5.462, -9.784], [4.06, 11.083, -9.784], [6.026, 1.401, -9.762], [0.14, 11.129, -9.732], [1.966, 2.784, -7.868], [5.915, 8.304, -7.842], [1.98, 8.338, -7.828], [5.868, 2.798, -7.839], [3.9, 4.177, -7.85], [3.967, 9.678, -7.851], [0.035, 9.695, -7.825], [7.824, 4.146, -7.808], [-0.006, 0.013, -5.881], [0.017, 5.547, -5.869], [3.919, -0.006, -5.892], [3.935, 5.551, -5.88], [5.902, 6.927, -5.877], [5.864, 1.391, -5.889], [1.979, 6.93, -5.881], [1.96, 1.391, -5.899], [1.96, 2.772, -3.921], [1.96, 8.317, -3.921], [5.881, 2.772, -3.921], [5.881, 8.317, -3.921], [0.0, 9.703, -3.921], [0.0, 4.158, -3.921], [3.921, 9.703, -3.921], [3.921, 4.158, -3.921], [3.921, 5.545, -1.96], [3.921, 0.0, -1.96], [0.0, 5.545, -1.96], [0.0, 0.0, -1.96], [1.96, 1.386, -1.96], [1.96, 6.931, -1.96], [5.881, 1.386, -1.96], [5.881, 6.931, -1.96], [5.881, 8.317, 0.0], [5.881, 2.772, 0.0], [1.96, 8.317, 0.0], [1.96, 2.772, 0.0], [3.921, 4.158, 0.0], [3.921, 9.703, 0.0], [0.0, 4.158, 0.0], [0.0, 9.703, 0.0], [0.0, 0.0, 1.96], [0.0, 5.545, 1.96], [3.921, 0.0, 1.96], [3.921, 5.545, 1.96], [5.881, 6.931, 1.96], [5.881, 1.386, 1.96], [1.96, 6.931, 1.96], [1.96, 1.386, 1.96], [1.96, 2.772, 3.921], [1.96, 8.317, 3.921], [5.881, 2.772, 3.921], [5.881, 8.317, 3.921], [0.0, 9.703, 3.921], [0.0, 4.158, 3.921], [3.921, 9.703, 3.921], [3.921, 4.158, 3.921], [3.886, 5.552, 5.886], [3.937, -0.013, 5.881], [-0.009, 5.552, 5.864], [0.011, -0.007, 5.874], [1.978, 1.394, 5.907], [1.939, 6.931, 5.896], [5.89, 1.405, 5.907], [5.86, 6.905, 5.894], [7.824, 9.574, 7.745], [3.93, 9.576, 7.761], [5.846, 2.914, 7.809], [0.018, 4.228, 7.85], [1.949, 2.822, 7.864], [3.89, 4.26, 7.911], [1.978, 8.232, 7.931], [5.894, 8.197, 7.927], [7.622, 11.142, 9.465], [3.788, 11.045, 9.579], [5.662, 1.439, 9.627], [1.794, 1.293, 9.694], [0.164, 5.536, 9.87], [4.053, 5.527, 10.004], [2.107, 6.977, 10.066], [6.028, 6.933, 10.067], [6.937, 10.337, 11.566], [4.4, 10.378, 11.723], [0.392, 4.159, 11.84], [1.412, 1.791, 12.004], [4.212, 4.14, 12.037], [5.286, 1.724, 12.066], [6.198, 8.043, 12.376], [2.271, 8.015, 12.378], [1.244, 11.083, 13.063], [0.32, 9.059, 13.147], [7.313, 1.029, 13.117], [6.281, 3.507, 13.187], [7.185, 5.395, 13.206], [3.251, 0.792, 13.141], [5.284, 6.125, 13.251], [2.323, 3.491, 13.229], [4.184, 8.829, 13.256], [1.226, 6.118, 13.284], [1.342, 7.828, 14.422], [5.251, 7.754, 14.499], [4.272, 10.602, 14.4], [3.333, 2.327, 14.518], [2.328, 5.052, 14.512], [0.304, 10.682, 14.496], [7.198, 7.068, 14.567], [3.24, 6.946, 14.547], [2.259, 9.862, 14.5], [7.231, 2.356, 14.589], [5.258, 1.49, 14.542], [6.216, 5.023, 14.623], [4.244, 4.253, 14.63], [6.192, 9.809, 14.586], [1.336, 1.529, 14.633], [0.335, 4.257, 14.721], [4.205, 9.001, 15.922], [2.272, 8.207, 15.924], [0.319, 8.994, 15.949], [5.223, 10.978, 15.934], [6.193, 8.218, 15.968], [3.274, 0.66, 15.956], [4.26, 2.638, 16.005], [7.166, 0.684, 16.021], [5.207, 6.223, 16.027], [3.262, 5.43, 16.013], [1.301, 6.246, 16.008], [2.288, 3.444, 16.029], [1.286, 10.964, 15.988], [6.186, 3.434, 16.073], [0.333, 2.657, 16.06], [7.189, 5.457, 16.064], [5.24, 7.868, 17.442], [6.227, 5.08, 17.508], [1.336, 7.865, 17.437], [4.28, 10.609, 17.426], [7.226, 2.28, 17.501], [2.316, 5.078, 17.477], [0.352, 10.605, 17.459], [3.31, 2.284, 17.471], [3.295, 7.073, 17.452], [4.28, 4.279, 17.508], [7.22, 7.086, 17.471], [2.317, 9.819, 17.444], [5.266, 1.483, 17.482], [0.372, 4.289, 17.512], [6.236, 9.815, 17.449], [1.363, 1.481, 17.484], [6.178, 8.212, 18.928], [7.181, 5.444, 18.951], [2.263, 8.205, 18.923], [5.208, 10.95, 18.926], [0.322, 2.638, 18.952], [3.25, 5.433, 18.94], [1.296, 10.958, 18.933], [4.246, 2.637, 18.943], [0.31, 9.003, 18.937], [1.296, 6.241, 18.943], [4.223, 9.004, 18.927], [7.174, 0.656, 18.957], [2.285, 3.432, 18.955], [5.206, 6.238, 18.943], [3.262, 0.657, 18.942], [6.2, 3.442, 18.964], [5.248, 7.862, 20.416], [6.241, 5.075, 20.416], [1.335, 7.85, 20.414], [4.283, 10.612, 20.423], [7.231, 2.29, 20.429], [2.328, 5.085, 20.417], [0.354, 10.608, 20.418], [3.312, 2.286, 20.415], [3.296, 7.073, 20.402], [4.288, 4.28, 20.418], [7.217, 7.065, 20.403], [2.316, 9.816, 20.41], [5.269, 1.491, 20.415], [0.369, 4.281, 20.406], [6.236, 9.822, 20.414], [1.344, 1.481, 20.409], [6.173, 8.212, 21.887], [7.207, 5.442, 21.865], [2.266, 8.202, 21.894], [5.207, 10.968, 21.915], [0.332, 2.646, 21.897], [3.266, 5.446, 21.881], [1.287, 10.95, 21.884], [4.278, 2.649, 21.87], [0.292, 8.989, 21.879], [1.294, 6.234, 21.866], [4.206, 9.014, 21.909], [7.166, 0.67, 21.897], [2.29, 3.433, 21.85], [5.215, 6.234, 21.861], [3.261, 0.665, 21.886], [6.228, 3.447, 21.882]]}}], "notes_on_the_results": {"notes": ["the search could add or remove atoms at the chemical potentials given, as if from a reservoir, and the interface energy includes what that gained; had the two crystals been their only source, with pure elements left over, the same cells would give 1.02 J/m², or less if those elements reacted in turn"]}, "run_times": ["structure search with the learned potential PET-MAD, 8 runs (122 to 254 atoms): 569 to 1,561 s each on 16 vCPUs (AMD EPYC, Intel Xeon).", "r²SCAN relaxation in our DFT code, 2 runs (193 to 254 atoms): 235 to 351 s each on 16 vCPUs (AMD EPYC, Intel Xeon).", "r²SCAN single point in our DFT code (193 atoms): 1,029 s on 16 vCPUs (AMD EPYC).", "r²SCAN single point in our DFT code (254 atoms): 145 s on 60 vCPUs (AMD EPYC)."]}